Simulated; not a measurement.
{"formula": "ZnGeP2", "space_group": "I-42d", "property": "relaxed structure and ground state", "method": {"name": "r²SCANh", "program": "dft", "in_general": "The crystal is relaxed with density functional theory in a plane-wave PAW code, using r²SCANh, a hybrid of r²SCAN with a tenth of exact exchange, with spin. DFT starts from a learned potential's guess (PET-MAD or PET-OMat) where that lies near the starting structure, and from the starting structure too where the guess goes far. A few collinear magnetic orders are tried wherever a moment survives, and the relaxation keeps the starting symmetry unless such an order lowers it. All this is at 0 K, for perfectly ordered crystals, without zero-point energy, spin–orbit coupling, a Hubbard U or long-range dispersion forces. Here r²SCAN relaxes each crystal first and searches its magnetic orders. r²SCANh then relaxes it again on a coarser k-mesh, and its energy is corrected to the usual mesh by the change that r²SCAN shows between the two. That leaves an error of about 2 meV per atom in an insulator, and up to 20 in a metal. Where both functionals give a crystal no moments and a gap of over 0.15 eV, and r²SCAN shows that the coarser mesh displaces its structure, that is corrected in the same way."}, "structure": {"cell": {"a": 5.446, "c": 10.705}, "sites": [["Zn", "4a", 0, 0, 0], ["Ge", "4b", 0, 0, 0.5], ["P", "8d", 0.2557, 0.25, 0.125]], "relaxed_in": "r²SCANh", "starting_structure": "a measured one from the Crystallography Open Database", "before_relaxation": {"space_group": "I-42d", "cell": {"a": 5.46, "c": 10.76}, "sites": [["Zn", "4a", 0, 0, 0], ["Ge", "4b", 0, 0, 0.5], ["P", "8d", 0.264, 0.25, 0.125]]}}, "values": {"volume_Å3_per_atom": 19.84, "density_g_per_cm3": 4.18, "formation_energy_eV_per_atom": -0.302, "band_gap_eV": 1.92, "least_direct_gap_eV": 2.09, "magnetic_order": "none"}, "measured": ["Measured at an unlisted temperature: a = 5.460 Å and c = 10.760 Å (Pfister, Acta Crystallographica 11, 221, 1958; COD 2310649). The relaxed volume is 1.0% smaller. In the measured cell, the relaxed fractional coordinates put every atom within 0.05 Å of its measured place."], "notes_on_the_results": {"notes": ["Relaxed ZnGeP₂: space group I-42d, 8 atoms in the primitive cell, 19.84 Å³ per atom, 4.18 g/cm³", "Neighbours: Zn has 4 P at 2.36 Å [ZnP₄ tetrahedron]. Ge has 4 P at 2.33 Å [GeP₄ tetrahedron]. P has 2 Ge at 2.33 Å and 2 Zn at 2.36 Å. The shortest Zn–Zn distance is 3.82 Å, Zn–Ge 3.82 Å and Ge–Ge 3.82 Å.", "Formation energy: −0.302 eV per atom, from hcp Zn (space group P6_3/mmc), Ge (space group Fd-3m) and black P (space group Cmce; measured enthalpies usually start from red P or else from white P, which lies higher).", "Magnetism: no moments.", "r²SCAN had relaxed the crystal to 19.89 Å³ per atom.", "Band gap (r²SCANh): 1.92 eV, indirect, from Γ to a point near k = (0.14, 0, 1). The least direct gap is 2.09 eV, at Γ. On this structure r²SCAN's gap is 1.44 eV, and its least direct gap is 1.62 eV. Here k is in the reciprocal axes of the conventional cell."]}, "run_times": {"this_calculation": ["r²SCAN single point, 4 runs (8 atoms): from 7 s (245 k-points) to 34 s (256 k-points) on 4 vCPUs (Intel Xeon), summing to 64 s.", "r²SCAN relaxation (8 atoms, 75 k-points, 4 steps): 15 s on 4 vCPUs (Intel Xeon).", "r²SCANh relaxation (8 atoms, 32 k-points, 4 steps): 45 s on 16 vCPUs (Intel Xeon).", "r²SCAN single point with band energies, 2 runs (8 atoms, 75 k-points): 28 s (bands at 62 k-points) and 31 s (bands at 21 k-points) on 4 vCPUs (Intel Xeon).", "r²SCANh single point with band energies (8 atoms, 5×5×5 k-mesh, bands at 3 k-points): 45 s on 16 vCPUs (Intel Xeon).", "Together these used 33 vCPU-minutes."]}}